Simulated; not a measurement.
{"formula": "Mg6RhZn", "space_group": "I4/mmm", "property": "optical response and colour of a metal", "method": {"name": "r²SCAN", "program": "dft", "known_error": "In our tests on 21 metals, its reflectance near 633 nm missed the measured one by 4 percentage points in the median, but by 19 to 28 in copper, TiN and AuAl₂, and in an earlier test by 38 in VN."}, "notes": ["The spectrum is that of independent particles, without local fields or spin–orbit coupling. The free electrons' damping isn't calculated, but taken as 0.1 eV. The transitions between bands are smeared by 0.1 eV, and their lifetimes, which would smooth peaks and dips, are left out.", "A reflectance is a flat surface's at normal incidence, and the colour is that of its mirror reflection in daylight. They and ε are means over polarisations. The film is free-standing and has that mean ε, and the sunlight is AM1.5G. The sphere is far smaller than the wavelength, and a value for a range is a mean over photon energy.", "The lowest plasmon is taken as the first energy at which ε₁ rises through zero with an ε₂ under 2, or under 5 if that zero is sharp. The strongest peak of energy loss can lie far higher. Over 8 eV ε₁ often grazes zero, so the plasmon can be many eV wide, and another zero could have counted. Its energy hasn't been tested against measurement."], "structure": {"cell": {"a": 4.539, "c": 14.603}, "sites": [["Mg", "4e", 0, 0, 0.2446], ["Mg", "8g", 0, 0.5, 0.1043], ["Rh", "2a", 0, 0, 0], ["Zn", "2b", 0, 0, 0.5]], "relaxed_in": "r²SCAN", "starting_structure": "a calculated one from the Alexandria database"}, "values": {"unscreened_plasma_energy_of_free_electrons_eV": 6.02, "least_unscreened_plasma_energy_over_polarisations_eV": 4.63, "polarisation_of_plasmon_and_onset": "across c", "lowest_plasmon_eV": 11.93, "interband_onset_eV": null, "reflectance_percent": {"450 nm": 72, "550 nm": 72, "633 nm": 69, "650 nm": 69}, "permittivity_at_633_nm": {"ε1": -14, "ε2": 23}, "interband_ε2": {"0.5 eV": 71, "0.75 eV": 51, "1 eV": 39, "1.25 eV": 31, "1.5 eV": 31, "2 eV": 23, "3 eV": 9.4, "5 eV": 2.5}, "plasmonic_quality_−ε1/ε2_at_633_nm": 0.61, "colour_CIELAB": {"L*": 88, "a*": -2, "b*": 0, "C*": 2}, "sunlight_absorbed_by_an_opaque_piece_percent": 26, "daylight_through_a_10_nm_film_percent": 19, "width_of_hyperbolic_range_eV": 0.0, "absorption_of_a_small_sphere_in_water_um2_per_um3": {"400 to 700 nm": 12, "700 to 1350 nm": 3.7}, "mean_interband_ε2_from_800_to_2500_nm": 42}, "ground_state": {"method": "r²SCAN", "program": "dft", "energy_above_hull_meV_per_atom": 56, "magnetic_order": "none"}, "notes_on_the_results": {"notes": ["The free electrons' plasma energy is 6.02 eV (6.6 across c and 4.6 along c). The plasmon is given for light polarised across c, where the crystal conducts best. With the transitions between bands, the lowest plasmon lies at 11.93 eV, where that polarisation's ε₁ rises through zero and ε₂, with the free electrons' part, is 0.47.", "For light polarised across c, the ε₂ of the transitions between bands is already over 1 at 0.3 eV, the lowest energy that is looked at, so no onset is given. A clear window, in which it stays under 1 just above the plasmon, is looked for only where the plasmon lies under 5 eV.", "At 633 nm, depending on the polarisation, it reflects 67% across c and 73% along c, a contrast of 5 points by the unrounded values.", "The absorption of a small sphere of it in water has no strong, clear peak between 0.5 and 5 eV, but rises to 201 μm² per μm³ by 5 eV. The sphere's plasmon needs ε₁ near −3.5 and a small ε₂."]}, "run_times": {"this_property": ["r²SCAN single point with independent-particle optics (8 atoms, 400 k-points, 200-point k-mesh for the optics, 96 bands, k·p interpolation between the k-points): 46 s on 4 vCPUs (AMD EPYC)."]}}